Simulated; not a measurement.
{"formula": "HgBeSe2", "space_group": "P-4m2", "property": "Bader charges", "method": {"name": "r²SCAN, with Bader's analysis of the density", "program": "our DFT code", "known_error": "In our tests on over 100 crystals, our DFT code's and VASP's mean charges of an element differed by 0.01 e in the median, and by about 0.3 e at most, in perchlorates, where our DFT code's match a calculation with all the electrons."}, "notes": ["A Bader charge is not an oxidation state: in a salt it's usually smaller, and in an alloy it also counts how the atoms share the space.", "Our own script averages the atoms' charges, and gives any maximum of the density on a bond between two like atoms of a non-metal or metalloid to those atoms.", "The values leave out spin–orbit coupling."], "caution": "The crystal's structure or ground state is in some doubt; see the notes after the results.", "structure": {"cell": {"a": 3.915, "c": 5.918}, "sites": [["Hg", "1a", 0, 0, 0], ["Be", "1c", 0.5, 0.5, 0.5], ["Se", "2g", 0, 0.5, 0.3015]], "relaxed_in": "r²SCAN", "starting_structure": "a calculated one from the Open Quantum Materials Database"}, "values": {"mean_charges_e": {"Hg": 0.43, "Be": 1.64, "Se": -1.03}, "mean_basin_volumes_Å3": {"Hg": 25.5, "Be": 2.6, "Se": 31.3}}, "ground_state": {"method": "r²SCAN", "program": "our DFT code", "energy_above_hull_meV_per_atom": 78, "magnetic_order": "none"}, "notes_on_the_results": {"notes": ["The remaining notes are on the crystal's structure and ground state.", "Without spin–orbit coupling, a narrow gap in r²SCAN of a compound of Sb, Te, Hg or Tl can be too wide as well as too narrow."]}, "run_times": {"this_property": ["Our DFT code, r²SCAN single point with Bader charges (4 atoms, 392 k-points): 9 s on 4 vCPUs (AMD EPYC)."]}}